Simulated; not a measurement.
{"formula": "MnCo4Ga3", "space_group": "Pmmm", "property": "relaxed structure and formation energy", "method": {"name": "r²SCAN", "program": "dft", "known_error": "On magnetic metals in our tests, it missed measured formation enthalpies by 0.08 eV per atom and volumes by 2% on average. Its competing phases and elements may have used one too. Put on one zero, their energies agreed within 0.13 meV per atom in nine of ten, but about one magnetic run in fifty ended in another state."}, "notes": ["A learned potential took the relaxation's first steps, and DFT finished it. No distortion of lower symmetry was looked for, except any that an order of spins or orbitals brings, so the crystal may be unstable against one.", "The hull is built from a list of measured and predicted phases of these elements, in the same method. Most of those were relaxed by a learned potential and then loosely by DFT, which in a few left the potential's cell as it was.", "In our tests the cohesive energies of 22 transition metals missed by 0.4 eV per atom on average, and a compound carries its elements' errors in proportion.", "The states at the Fermi level are averaged over about 0.1 eV.", "A label such as Co1 counts that element's sites, in the structure's order.", "The formation energy is relative to antiferromagnetic δ-Mn (lower in r²SCAN than its usual form), ferromagnetic fcc Co (lower in r²SCAN than its usual form) and α-Ga.", "r²SCAN puts the magnetic metals Cr, Fe and Co too low in energy beside many of their compounds, so one that has been made can seem unstable, most of all where that element is among its competing phases. In our tests, the formation energies of CoSb, Co₂P, Zr₂Co, HfCo₂, FeGe, FeSi and Cr₃Si lay about 0.1 to 0.2 eV per atom above measured ones, but those of Pt's alloys with Cr or Fe (CrPt₃, FePt, FePt₃ and Fe₃Pt) lay about as far below.", "r²SCAN can give a metal moments that are too large, or that the real one lacks, and can choose the wrong order."], "values": {"formation_energy_eV_per_atom": -0.204, "energy_above_hull_meV_per_atom": 8, "cohesive_energy_eV_per_atom": 4.04, "band_gap_eV": 0.0, "states_at_fermi_level_per_eV_per_atom": 0.35, "unenhanced_sommerfeld_coefficient_mJ_per_K2_per_mol_of_atoms": 0.82, "density_g_per_cm3": 8.83, "volume_Å3_per_atom": 11.74, "magnetic_order": "ferrimagnetic", "kind_of_order_is_decided_in_this_method": true, "net_moment_μB_per_formula_unit": 5.08, "dimensions_of_bonding": 3, "is_polar": false, "nearest_neighbours_Å": {"Co–Ga": 2.43, "Mn–Co": 2.48}, "neighbours": {"Mn": "8 Co (4 at 2.48 and 4 at 2.51 Å), 4 Ga at 2.78 Å and 2 Mn at 2.95 Å", "Co1": "4 Ga at 2.43 Å, 4 Mn at 2.48 Å and 4 Co at 2.85 Å", "Co2": "8 Ga (4 at 2.48 and 4 at 2.53 Å) and 6 Co (4 at 2.80 and 2 at 2.95 Å)", "Co3": "6 Ga (2 at 2.45 and 4 at 2.48 Å), 2 Mn at 2.51 Å and 4 Co (2 at 2.80 and 2 at 2.85 Å)", "Ga1": "8 Co (4 at 2.45 and 4 at 2.48 Å) and 6 Ga (4 at 2.87 and 2 at 2.95 Å)", "Ga2": "8 Co (2 at 2.43, 4 at 2.48 and 2 at 2.53 Å), 2 Mn at 2.78 Å and 4 Ga (2 at 2.87 and 2 at 2.95 Å)"}, "lowest_mixture_of_other_formulas": [{"formula": "MnCo3Ga2", "space_group": "P-3m1", "share_of_atoms": 0.75, "formation_energy_eV_per_atom": -0.219, "structure_is_by_analogy": true}, {"formula": "CoGa", "space_group": "Pm-3m", "share_of_atoms": 0.25, "formation_energy_eV_per_atom": -0.189, "structure_is_from": "the Materials Project"}], "energy_above_that_mixture_meV_per_atom": 7}, "structure": {"cell": {"a": 2.946, "b": 3.997, "c": 7.98}, "sites": [["Mn", "1a", 0, 0, 0], ["Co", "1f", 0.5, 0.5, 0], ["Co", "1h", 0.5, 0.5, 0.5], ["Co", "2s", 0.5, 0, 0.255], ["Ga", "1c", 0, 0, 0.5], ["Ga", "2r", 0, 0.5, 0.2424]], "relaxed_in": "r²SCAN", "before_relaxation": {"source": "a calculated one from the Alexandria database", "space_group": "Pmmm", "cell": {"a": 2.928, "b": 4.033, "c": 8.069}, "sites": [["Mn", "1a", 0, 0, 0], ["Co", "1f", 0.5, 0.5, 0], ["Co", "1h", 0.5, 0.5, 0.5], ["Co", "2s", 0.5, 0, 0.2522], ["Ga", "1c", 0, 0, 0.5], ["Ga", "2r", 0, 0.5, 0.2433]]}}, "notes_on_the_results": {"notes": ["The crystal lies 8 meV per atom above another structure of this formula, one built by analogy with a form of NbCo₄Ga₃, in space group R-3m. That structure has a formation energy of −0.213 eV per atom and 11.7 Å³ per atom, and is listed with 8 atoms in its primitive cell. On its own mesh of k-points, that structure's gap is zero in r²SCAN.", "The relaxed crystal is itself among the listed phases, one from Alexandria."]}, "run_times": {"relaxation_and_ground_state": ["The learned potential PET-OMat, first guess at the structure, which DFT may not use (8 atoms): 6 s on 4 vCPUs (AMD EPYC).", "r²SCAN single point (8 atoms, 96 k-points, spin-polarised): 66 s on 4 vCPUs (AMD EPYC 9R45).", "r²SCAN single point, 9 runs (spin-polarised, light settings): from 36 s (8 atoms, 504 k-points) to 5.4 min (16 atoms, 256 k-points) on 16 vCPUs, summing to 21 min.", "r²SCAN single point, 5 runs (spin-polarised, light settings): from 22 s (8 atoms, 504 k-points) to 1.8 min (16 atoms, 256 k-points) on one H100 GPU, summing to 5.4 min.", "r²SCAN relaxation, 2 runs (spin-polarised, 6 steps): 16 s (8 atoms, 420 k-points) and 37 s (16 atoms, 210 k-points) on 16 vCPUs.", "r²SCAN relaxation (16 atoms, 224 k-points, spin-polarised, 5 steps): 5 s on one H100 GPU.", "r²SCAN single point, with its SCF unconverged, 11 runs (spin-polarised, light settings): from 2.0 min (8 atoms, 504 k-points) to 13 min (16 atoms, 256 k-points) on 4 vCPUs, summing to 81 min.", "r²SCAN single point, 5 runs (spin-polarised, light settings): from 13 s (8 atoms, 504 k-points) to 81 s (16 atoms, 256 k-points) on 4 vCPUs, summing to 2.5 min.", "r²SCAN single point, 9 runs (spin-polarised): from 11 s to 77 s (both of those: 16 atoms, 256 k-points, light settings) on 16 vCPUs, summing to 5.3 min.", "r²SCAN single point with band energies (8 atoms, 936 k-points, bands at 380 k-points, spin-polarised): 16 s on 16 vCPUs (AMD EPYC).", "Together these used 13 vCPU-hours and 5.4 min of an H100."]}}